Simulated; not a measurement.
{"formula": "Y14ScMg", "space_group": "Amm2", "property": "altermagnetism and spin splitting", "method": {"name": "r²SCAN", "program": "dft", "known_error": "Its classing of a given order agreed with a second analysis for all 137 antiferromagnets in our tests, so it is as sure as the calculated order and structure."}, "notes": ["The remaining notes are on the crystal's structure and ground state.", "r²SCAN can give a metal moments that are too large, or that the real one lacks, and can choose the wrong order."], "values": {"is_altermagnet": false, "largest_spin_moment_within_a_sphere_μB": 0.61}, "structure": {"cell": {"a": 11.032, "b": 8.524, "c": 11.024}, "sites": [["Y", "2a", 0, 0, 0], ["Y", "2a", 0, 0, 0.4503], ["Y", "4c", 0.2287, 0, 0.2221], ["Y", "4c", 0.2738, 0, 0.6637], ["Y", "4d", 0, 0.2067, 0.7242], ["Y", "4e", 0.5, 0.2146, 0.173], ["Y", "8f", 0.2594, 0.2165, 0.943], ["Sc", "2b", 0.5, 0, 0.4403], ["Mg", "2b", 0.5, 0, 0.8995]], "relaxed_in": "r²SCAN", "starting_structure": "a calculated one from the Alexandria database"}, "ground_state": {"method": "r²SCAN", "program": "dft", "energy_above_hull_meV_per_atom": 66, "magnetic_order": "antiferromagnetic"}, "notes_on_the_results": {"notes": ["In the calculated order, spins are parallel out to 3.84 Å, and opposed in all of the Y1–Y2 pairs at 4.30 Å and in all of the Y3–Y4 pairs at 4.34 Å. An element's sites are numbered as they come in the structure. The real crystal's pattern can be another.", "It isn't an altermagnet, since a translation takes one spin's atoms to the other's, which makes the two spins' bands the same at every k-point. None of the orders that were searched is one."]}}